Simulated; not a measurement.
{"formula": "Ba2PtH6", "space_group": "Cmce", "property": "spin–orbit splittings at the band edges", "method": {"name": "r²SCAN with spin–orbit coupling", "program": "dft", "known_error": "In our tests on 11 semiconductors with no atom heavier than tellurium, r²SCAN's split-off energies were typically 5% under the measured ones (in Carrier and Wei, arXiv:cond-mat/0403409), while its gaps are usually too narrow, and its spin splittings have had only one test against measurement (Sakano et al., arXiv:1205.3005)."}, "notes": ["The bands, and so the gap, were made self-consistent with spin–orbit coupling, with no atom moved.", "The crystal has an inversion, which with time reversal keeps every level twofold, so no band's spins are split.", "Coordinates of k are in the reciprocal axes of the conventional cell.", "The remaining notes are on the crystal's structure and ground state.", "The gap in r²SCAN is typically 20 to 30% too narrow, by our tests."], "structure": {"cell": {"a": 14.505, "b": 5.991, "c": 5.992}, "sites": [["Ba", "8d", 0.3584, 0, 0], ["Pt", "4a", 0, 0, 0], ["H", "8d", 0.114, 0, 0], ["H", "8e", 0.25, 0.2502, 0.25], ["H", "8f", 0, 0.1965, 0.1965]], "relaxed_in": "r²SCAN", "starting_structure": "a calculated one from the Materials Project"}, "values": {"r²SCAN_gap_without_the_coupling_eV": 2.1, "r²SCAN_gap_with_the_coupling_eV": 2.02, "valence_top_at": "near k = (0, 0.55, 0)", "conduction_bottom_at": "near k = (1, 0, 0.44)", "valence_spin_splitting_meV": 0, "valence_spin_splitting_coefficient_α_eV_Å": 0, "conduction_spin_splitting_meV": 0, "conduction_spin_splitting_coefficient_α_eV_Å": 0}, "ground_state": {"method": "r²SCAN", "program": "dft", "energy_above_hull_meV_per_atom": 0, "magnetic_order": "none"}, "notes_on_the_results": {"notes": ["Without the coupling, neither edge is a threefold level that lies clear of the other bands, so no split-off energy is given."]}, "run_times": {"this_property": ["r²SCAN+SOC single point with band energies (18 atoms, 36 k-points, with a search for the band edges over many further k-points): 17 s on 16 vCPUs (AMD EPYC)."]}}